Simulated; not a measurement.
{"formula": "CuGa2O4", "space_group": "Imma", "property": "Bader charges", "method": {"name": "r²SCAN, with Bader's analysis of the density", "program": "our DFT code", "known_error": "In our tests on over 100 crystals, our DFT code's and VASP's mean charges of an element differed by 0.01 e in the median, and by about 0.3 e at most, in perchlorates, where our DFT code's match a calculation with all the electrons."}, "notes": ["Sites are numbered by element in the order of the structure's list, and are given only where an element's atoms differ by 0.05 e or more.", "A Bader charge is not an oxidation state: in a salt it's usually smaller, and in an alloy it also counts how the atoms share the space.", "Our own script averages the atoms' charges, and gives any maximum of the density on a bond between two like atoms of a non-metal or metalloid to those atoms.", "The remaining notes are on the crystal's structure and ground state.", "r²SCAN can choose the wrong magnetic order, or give one to a crystal that really has none."], "caution": "The crystal's structure or ground state is in some doubt; see the notes after the results.", "structure": {"cell": {"a": 5.673, "b": 5.782, "c": 8.718}, "sites": [["Cu", "4c", 0.25, 0.25, 0.25], ["Ga", "4a", 0, 0, 0], ["Ga", "4e", 0, 0.25, 0.6402], ["O", "8h", 0, 0.0148, 0.2329], ["O", "8i", 0.2354, 0.25, 0.9866]], "relaxed_in": "r²SCAN", "starting_structure": "a calculated one from the Materials Project"}, "values": {"mean_charges_e": {"Cu": 1.22, "Ga": 1.97, "O": -1.29}, "charges_of_unlike_sites_e": {"Ga1": 2.01, "Ga2": 1.93, "O1": -1.25, "O2": -1.33}, "mean_basin_volumes_Å3": {"Cu": 8.6, "Ga": 7.9, "O": 11.8}}, "ground_state": {"method": "r²SCAN", "program": "our DFT code", "energy_above_hull_meV_per_atom": 35, "magnetic_order": "antiferromagnetic"}, "notes_on_the_results": {"notes": ["The remaining notes are on the crystal's structure and ground state.", "Learned potentials relaxed some other structures of this formula and put them higher, and DFT didn't calculate them, so one may still be lower.", "Without a U, the gap in r²SCAN of a compound with moments on an open d shell can be several times too narrow."]}, "run_times": {"this_property": ["Our DFT code, r²SCAN single point with Bader charges (28 atoms, 192 k-points, spin-polarised): 1.9 min on 16 vCPUs (Intel Xeon)."]}}